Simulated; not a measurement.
{"material": "Be(0001) on TiN(001) (rock salt structure)", "family": "metal films on ceramics with which they would react", "design": {"metal": "Be(0001)", "substrate": "TiN(001)"}, "interface": "Be(0001) on TiN(001) (rock salt structure)", "metal_structure": "hcp", "model": "A clean film on a clean face, at 0 K. It is strained to a common cell with at least six of its atoms to a layer, and never to a smaller one or a multiple of that, even where the two lattices match, so it usually meets the face at many different sites. The work of adhesion is the work to part them, or twice the metal's surface energy if that is less. The contact angle follows from it by the Young–Dupré equation.", "method": "r²SCAN+rVV10 with PAW at 450 eV, in the DFT code. The learned potential PET-MAD searched for the face's reconstruction and the film's placing, and DFT relaxed the lowest that it found, with the ceramic's lower half held and the film's outer layers rigid. There is no dipole correction. Each material's crystal and surface energy, and an insulator's band edges, were calculated once beforehand, and aren't among this design's timed runs.", "check_against_measurements": {"summary": "This method failed its check. On 45 pairs that would react, changes in the work of adhesion were 1.3 J/m² from those of liquid drops, mostly read at second hand, where 0.45 was allowed and predicting none gives 0.94. Under half of the large changes had the right sign. The drops' works were divided by 0.78, for temperature. A real drop lies on the products of its reaction, while this film lies on the unreacted crystal. The angle was not scored, and the height and any barrier are unchecked.", "properties": {}}, "caution": "Some of these results are doubtful; see the notes after them.", "work_of_adhesion_J_per_m2": 1.79, "work_to_part_J_per_m2": 1.79, "work_to_part_before_sides_relax_J_per_m2": 3.51, "work_to_part_by_PET_MAD_J_per_m2": 1.09, "given_back_as_sides_relax_J_per_m2": {"film": 0.88, "ceramic": 0.83}, "contact_angle_degrees": 96, "metal_surface_energy_J_per_m2": 1.99, "ceramic_surface_energy_mean_of_both_faces_J_per_m2": 1.86, "first_layer_above_highest_ceramic_atom_angstrom": 2.13, "first_layer_to_nearest_ceramic_atom": {"Be–Ti": {"least_angstrom": 2.49, "mean_angstrom": 2.65, "film_atoms": 12, "film_atoms_near_the_least": 12, "near_means_within_angstrom": 0.35}, "Be–N": {"least_angstrom": 1.73, "mean_angstrom": 2.68, "film_atoms": 12, "film_atoms_near_the_least": 3, "near_means_within_angstrom": 0.35}}, "in_the_top_angstrom_of_a_cell_of_the_bare_face": "1 N and 1 Ti", "area_angstrom2": 53.6, "film_principal_strains": [0.0394, -0.0293], "angle_as_laid_between_film_shortest_in_plane_bond_and_face_shortest_repeat_degrees": 0.0, "k_mesh": [4, 3, 1], "structure_relaxed_by_PET_MAD": {"cell_angstrom": [[2.988, 5.975, 0.0], [-5.975, 5.975, 0.0], [0.0, 0.0, 25.397]], "elements": ["Ti", "Ti", "Ti", "Ti", "Ti", "Ti", "N", "N", "N", "N", "N", "N", "Ti", "Ti", "Ti", "Ti", "Ti", "Ti", "N", "N", "N", "N", "N", "N", "Ti", "Ti", "Ti", "Ti", "Ti", "Ti", "N", "N", "N", "N", "N", "N", "Ti", "Ti", "Ti", "Ti", "Ti", "Ti", "N", "N", "N", "N", "N", "N", "Be", "Be", "Be", "Be", "Be", "Be", "Be", "Be", "Be", "Be", "Be", "Be", "Be", "Be", "Be", "Be", "Be", "Be", "Be", "Be", "Be", "Be", "Be", "Be", "Be", "Be", "Be", "Be", "Be", "Be", "Be", "Be", "Be", "Be", "Be", "Be", "Be", "Be", "Be", "Be", "Be", "Be", "Be", "Be", "Be", "Be", "Be", "Be"], "positions_angstrom": [[-1.494, 4.481, 5.66], [-1.494, 7.469, 5.66], [-1.494, 10.456, 5.66], [-4.482, 7.469, 5.66], [1.494, 4.481, 5.66], [1.494, 7.469, 5.66], [-2.988, 5.975, 5.5], [-2.988, 8.963, 5.5], [2.987, 5.975, 5.5], [-0.0, 2.987, 5.5], [-0.0, 5.975, 5.5], [-0.0, 8.963, 5.5], [-2.988, 2.988, 7.657], [-2.988, 5.975, 7.657], [-2.988, 8.963, 7.657], [0.0, 0.0, 7.657], [-0.0, 2.988, 7.657], [-0.0, 5.975, 7.657], [-1.494, 4.481, 7.657], [-1.494, 7.469, 7.657], [-4.482, 4.481, 7.657], [-4.482, 7.469, 7.657], [1.494, 4.481, 7.657], [-1.494, 1.494, 7.657], [-1.5, 4.487, 9.802], [-1.502, 7.46, 9.742], [-4.484, 4.496, 9.806], [-4.481, 7.474, 9.812], [1.5, 4.492, 9.754], [-1.488, 1.477, 9.747], [-2.991, 5.975, 9.832], [-2.984, 8.969, 9.79], [0.014, 0.005, 9.839], [0.0, 2.99, 9.801], [-0.003, 5.964, 9.817], [-2.988, 2.985, 9.783], [-0.018, 8.854, 11.83], [-2.942, 6.03, 12.008], [-2.978, 9.009, 11.871], [2.932, 6.001, 12.065], [-0.003, 3.011, 11.886], [0.026, 5.955, 11.975], [-1.525, 4.448, 11.895], [-1.49, 7.456, 11.792], [-1.47, 10.45, 11.891], [-4.468, 7.524, 11.917], [1.5, 4.496, 11.81], [1.492, 7.451, 11.808], [-1.404, 13.763, 13.636], [-0.171, 12.036, 14.558], [1.252, 10.231, 13.591], [-3.577, 14.04, 14.454], [-2.454, 12.052, 14.587], [-1.342, 10.27, 13.585], [0.092, 8.2, 14.494], [-4.668, 12.06, 14.523], [-3.434, 10.027, 14.463], [-2.201, 8.119, 14.408], [2.072, 12.091, 14.537], [-2.689, 16.054, 14.5], [-2.501, 14.75, 16.318], [-1.273, 12.758, 16.294], [0.005, 10.746, 16.335], [1.244, 8.8, 16.286], [-3.509, 12.781, 16.309], [-2.22, 10.726, 16.277], [-1.012, 8.783, 16.306], [0.217, 6.826, 16.295], [-4.482, 10.739, 16.253], [-0.257, 14.748, 16.337], [0.951, 12.78, 16.281], [2.225, 10.783, 16.327], [-1.396, 14.059, 18.112], [-0.151, 12.067, 18.112], [1.094, 10.076, 18.112], [-3.637, 14.059, 18.112], [-2.392, 12.067, 18.112], [-1.147, 10.076, 18.112], [0.098, 8.084, 18.112], [-4.632, 12.067, 18.112], [-3.388, 10.076, 18.112], [-2.143, 8.084, 18.112], [2.09, 12.067, 18.112], [-2.641, 16.051, 18.112], [-2.558, 14.723, 19.897], [-1.313, 12.731, 19.897], [-0.068, 10.74, 19.897], [1.177, 8.748, 19.897], [-3.554, 12.731, 19.897], [-2.309, 10.74, 19.897], [-1.064, 8.748, 19.897], [0.181, 6.756, 19.897], [-4.55, 10.74, 19.897], [-0.317, 14.723, 19.897], [0.928, 12.731, 19.897], [2.173, 10.74, 19.897]]}, "structure_relaxed_by_DFT": {"cell_angstrom": [[2.988, 5.975, 0.0], [-5.975, 5.975, 0.0], [0.0, 0.0, 25.397]], "elements": ["Ti", "Ti", "Ti", "Ti", "Ti", "Ti", "N", "N", "N", "N", "N", "N", "Ti", "Ti", "Ti", "Ti", "Ti", "Ti", "N", "N", "N", "N", "N", "N", "Ti", "Ti", "Ti", "Ti", "Ti", "Ti", "N", "N", "N", "N", "N", "N", "Ti", "Ti", "Ti", "Ti", "Ti", "Ti", "N", "N", "N", "N", "N", "N", "Be", "Be", "Be", "Be", "Be", "Be", "Be", "Be", "Be", "Be", "Be", "Be", "Be", "Be", "Be", "Be", "Be", "Be", "Be", "Be", "Be", "Be", "Be", "Be", "Be", "Be", "Be", "Be", "Be", "Be", "Be", "Be", "Be", "Be", "Be", "Be", "Be", "Be", "Be", "Be", "Be", "Be", "Be", "Be", "Be", "Be", "Be", "Be"], "positions_angstrom": [[-1.494, 4.481, 5.66], [-1.494, 7.469, 5.66], [-1.494, 10.456, 5.66], [-4.482, 7.469, 5.66], [1.494, 4.481, 5.66], [1.494, 7.469, 5.66], [-2.988, 5.975, 5.5], [-2.988, 8.963, 5.5], [2.987, 5.975, 5.5], [-0.0, 2.987, 5.5], [-0.0, 5.975, 5.5], [-0.0, 8.963, 5.5], [-2.988, 2.988, 7.657], [-2.988, 5.975, 7.657], [-2.988, 8.963, 7.657], [0.0, 0.0, 7.657], [0.0, 2.988, 7.657], [0.0, 5.975, 7.657], [-1.494, 4.481, 7.657], [-1.494, 7.469, 7.657], [-4.482, 4.481, 7.657], [-4.482, 7.469, 7.657], [1.494, 4.481, 7.657], [-1.494, 1.494, 7.657], [-1.5, 4.489, 9.78], [-1.503, 7.442, 9.737], [-4.485, 4.504, 9.783], [-4.484, 7.457, 9.775], [1.498, 4.496, 9.752], [-1.487, 1.458, 9.744], [-2.994, 5.97, 9.824], [-2.989, 8.965, 9.789], [0.007, -0.002, 9.823], [-0.002, 2.987, 9.801], [-0.005, 5.962, 9.812], [-2.99, 2.976, 9.786], [-0.012, 8.838, 11.841], [-2.94, 6.024, 12.03], [-2.983, 9.001, 11.872], [2.905, 6.002, 12.1], [-0.005, 3.009, 11.895], [0.021, 5.945, 12.037], [-1.54, 4.443, 11.876], [-1.503, 7.451, 11.772], [-1.473, 10.444, 11.87], [-4.475, 7.506, 11.877], [1.499, 4.483, 11.801], [1.492, 7.449, 11.789], [-1.413, 13.721, 13.594], [-0.183, 12.02, 14.504], [1.243, 10.222, 13.596], [-3.584, 14.024, 14.378], [-2.479, 12.036, 14.524], [-1.361, 10.254, 13.582], [0.081, 8.163, 14.422], [-4.68, 12.061, 14.441], [-3.456, 10.015, 14.396], [-2.21, 8.104, 14.359], [2.062, 12.104, 14.474], [-2.7, 16.058, 14.445], [-2.485, 14.769, 16.252], [-1.268, 12.79, 16.228], [0.024, 10.756, 16.284], [1.264, 8.83, 16.202], [-3.501, 12.794, 16.26], [-2.176, 10.734, 16.2], [-1.001, 8.805, 16.246], [0.238, 6.833, 16.242], [-4.457, 10.763, 16.184], [-0.24, 14.768, 16.292], [0.968, 12.797, 16.229], [2.231, 10.811, 16.27], [-1.387, 14.072, 18.06], [-0.142, 12.081, 18.06], [1.102, 10.089, 18.06], [-3.628, 14.072, 18.06], [-2.383, 12.081, 18.06], [-1.138, 10.089, 18.06], [0.106, 8.097, 18.06], [-4.624, 12.081, 18.06], [-3.379, 10.089, 18.06], [-2.134, 8.097, 18.06], [2.098, 12.081, 18.06], [-2.632, 16.064, 18.06], [-2.549, 14.736, 19.845], [-1.304, 12.744, 19.845], [-0.06, 10.753, 19.845], [1.185, 8.761, 19.845], [-3.545, 12.744, 19.845], [-2.3, 10.753, 19.845], [-1.055, 8.761, 19.845], [0.189, 6.769, 19.845], [-4.541, 10.753, 19.845], [-0.308, 14.736, 19.845], [0.936, 12.744, 19.845], [2.181, 10.753, 19.845]]}, "notes_on_the_results": {"warnings": ["The first layer has been pulled out of shape. For 1 of its 12 Be, the nearest atom of the film's other layers is 2.91 Å away, against 2.19 Å as it was laid. Parting the film just behind that layer wasn't calculated.", "By PET-MAD's energies of known phases, these two would react, by 0.10 eV an atom. This is their contact before any new phase has grown."]}, "run_times": ["search of a film's placings with PET-MAD (96 atoms): 58 s on 16 vCPUs (AMD EPYC).", "r²SCAN+rVV10 relaxation of a slab, 5 runs (48 to 96 atoms): 37 to 277 s each on 16 vCPUs (Intel Xeon)."]}